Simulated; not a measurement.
{"formula": "Sc3Mg2Pd3", "space_group": "Immm", "property": "electric field gradients and quadrupole couplings", "method": {"name": "r²SCAN", "program": "our DFT code", "known_error": "In our tests on 74 crystals, 83 quadrupole couplings of various elements lay typically 10% from the measured ones, and within 25% four times in five, though small ones can be far off."}, "notes": ["The gradients are for atoms at rest. Vzz is the tensor's principal value of largest size. A coupling is the size of eQVzz/h, for the isotope's tabulated quadrupole moment Q (Stone, IAEA, INDC(NDS)-0833, 2021). A site's number counts its element's sites in the structure's order."], "caution": "Some of these results are doubtful; see the notes after them.", "values": {"sites": {"Sc1": {"Vzz_1e21_V_per_m2": 0.84, "asymmetry": 0.84, "Vzz_axis": "along b", "isotope": "45Sc", "quadrupole_coupling_size_MHz": 4.47, "highest_NQR_line_MHz": 0.887}, "Sc2": {"Vzz_1e21_V_per_m2": -1.58, "asymmetry": 0.45, "Vzz_axis": "along b", "isotope": "45Sc", "quadrupole_coupling_size_MHz": 8.39, "highest_NQR_line_MHz": 1.76}, "Mg": {"Vzz_1e21_V_per_m2": -0.77, "asymmetry": 0.46, "isotope": "25Mg", "quadrupole_coupling_size_MHz": 3.7, "highest_NQR_line_MHz": 1.07}, "Pd1": {"Vzz_1e21_V_per_m2": -1.05, "asymmetry": 0.31, "isotope": "105Pd", "quadrupole_coupling_size_MHz": 16.8, "highest_NQR_line_MHz": 4.94}, "Pd2": {"Vzz_1e21_V_per_m2": 1.16, "asymmetry": 0.74, "isotope": "105Pd", "quadrupole_coupling_size_MHz": 18.5, "highest_NQR_line_MHz": 5.12}}}, "structure": {"cell": {"a": 3.251, "b": 4.731, "c": 19.712}, "sites": [["Sc", "2a", 0, 0, 0], ["Sc", "4j", 0.5, 0, 0.3824], ["Mg", "4i", 0, 0, 0.228], ["Pd", "2c", 0.5, 0.5, 0], ["Pd", "4j", 0.5, 0, 0.1139]], "relaxed_in": "r²SCAN", "starting_structure": "a calculated one from the Alexandria database"}, "ground_state": {"method": "r²SCAN", "program": "our DFT code", "energy_above_hull_meV_per_atom": 36, "magnetic_order": "none"}, "notes_on_the_results": {"notes": ["The gradient at Pd1 and Pd2 is what is left of large parts that cancel. In our repeats of gradients over 0.3 × 10²¹ V/m² that passed our other checks, our DFT code's and VASP's sizes differed by over a quarter at 3 of 36 sites of Pd and 12 of 55 of Pt.", "At Mg, Pd1 and Pd2, a coarser mesh of k-points may change the gradient by up to a quarter, or by 0.04 × 10²¹ V/m² where it is small.", "Where the asymmetry is near 1, Vzz's sign and axis say little.", "The remaining notes are on the crystal's structure and ground state.", "Another structure of this formula, one from Alexandria in space group P6_3/mcm, lies 34 meV per atom below the crystal."]}, "run_times": {"this_property": ["Our DFT code, r²SCAN single point with electric field gradients, 2 runs (8 atoms): 16 s (1,280 k-points) and 17 s (2,592 k-points) on 16 vCPUs (Intel Xeon)."]}}